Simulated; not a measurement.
{"formula": "Y(BH4)3", "space_group": "Fm-3c", "property": "electronic permittivity and Born charges", "method": {"name": "HSE06 perturbation theory, with the ions held, on the structure from r²SCAN", "program": "dft", "known_error": "In our tests of HSE06 on 19 crystals without moments, the electronic permittivity was typically 2% from the measured one, and at worst 35% too low."}, "notes": ["The indices and the reflectance, at normal incidence, hold well below the gap and above the vibrations, and the polarisability is by Clausius and Mossotti's relation.", "Tensors have x along a and y in the plane of a and b, and a Born tensor is that of the atom at its site's listed position, with a row for each direction of the field.", "The structure's stability wasn't tested in HSE06.", "The remaining notes are on the crystal's structure and ground state.", "The gap in r²SCAN is typically 20 to 30% too narrow, by our tests."], "structure": {"cell": {"a": 10.993}, "sites": [["Y", "8b", 0, 0, 0], ["B", "24c", 0.25, 0, 0], ["H", "96i", 0, 0.0927, 0.1886]], "relaxed_in": "r²SCAN", "starting_structure": "a calculated one from the Open Quantum Materials Database"}, "values": {"electronic_permittivity": 2.64, "refractive_index": 1.62, "principal_refractive_indices": [1.623, 1.623, 1.623], "birefringence": 0.0, "reflectance_below_the_gap": 0.056, "electronic_polarisability_Å3_per_formula_unit": 14.0, "electronic_permittivity_tensor": [[2.64, 0, 0], [0, 2.64, 0], [0, 0, 2.64]], "born_charges_e": [{"site": "Y", "mean": 3.58}, {"site": "B", "mean": 0.32, "tensor": [[0.58, 0, 0], [0, 0.19, 0], [0, 0, 0.19]]}, {"site": "H", "mean": -0.38, "tensor": [[-0.11, 0, 0], [0, -0.26, 0.1], [0, 0.23, -0.77]]}]}, "ground_state": {"method": "r²SCAN", "program": "dft", "energy_above_hull_meV_per_atom": 0, "magnetic_order": "none"}, "run_times": {"this_property": ["HSE06 single point (32 atoms, 2×2×2 k-mesh): 7 s on 16 vCPUs (AMD EPYC).", "HSE06 DFPT permittivity and Born charges with their ground state (32 atoms, 2×2×2 k-mesh, further k-points of its own for the field's response): 26 s on 16 vCPUs (AMD EPYC).", "Together these used 8.8 vCPU-minutes."]}}